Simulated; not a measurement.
{"formula": "Ta6VOs", "space_group": "I4/mmm", "property": "optical response and colour of a metal", "method": {"name": "r²SCAN", "program": "dft", "known_error": "In our tests on 21 metals, its reflectance near 633 nm missed the measured one by 4 percentage points in the median, but by 19 to 28 in copper, TiN and AuAl₂, and in an earlier test by 38 in VN."}, "notes": ["The spectrum is that of independent particles, without local fields or spin–orbit coupling. The free electrons' damping isn't calculated, but taken as 0.1 eV. The transitions between bands are smeared by 0.1 eV, and their lifetimes, which would smooth peaks and dips, are left out.", "A reflectance is a flat surface's at normal incidence, and the colour is that of its mirror reflection in daylight. They and ε are means over polarisations. The film is free-standing and has that mean ε, and the sunlight is AM1.5G. The sphere is far smaller than the wavelength, and a value for a range is a mean over photon energy.", "These are the figures of the magnetic order that is given, and can change much with that order. The plasma energy and colour can be far off if the moments are false.", "The lowest plasmon is taken as the first energy at which ε₁ rises through zero with an ε₂ under 2, or under 5 if that zero is sharp. The strongest peak of energy loss can lie far higher. Over 8 eV ε₁ often grazes zero, so the plasmon can be many eV wide, and another zero could have counted. Its energy hasn't been tested against measurement.", "The remaining notes are on the crystal's structure and ground state.", "r²SCAN can give a metal moments that are too large, or that the real one lacks, and can choose the wrong order."], "caution": "The crystal's structure or ground state is in some doubt; see the notes after the results.", "structure": {"cell": {"a": 4.552, "c": 13.05}, "sites": [["Ta", "4e", 0, 0, 0.2469], ["Ta", "8g", 0, 0.5, 0.1192], ["V", "2a", 0, 0, 0], ["Os", "2b", 0, 0, 0.5]], "relaxed_in": "r²SCAN", "starting_structure": "a calculated one from the Alexandria database"}, "values": {"unscreened_plasma_energy_of_free_electrons_eV": 5.66, "least_unscreened_plasma_energy_over_polarisations_eV": 4.43, "polarisation_of_plasmon_and_onset": "across c", "lowest_plasmon_eV": 22.58, "interband_onset_eV": null, "reflectance_percent": {"450 nm": 52, "550 nm": 53, "633 nm": 55, "650 nm": 56}, "permittivity_at_633_nm": {"ε1": -0.63, "ε2": 21}, "interband_ε2": {"0.5 eV": 75, "0.75 eV": 52, "1 eV": 29, "1.25 eV": 28, "1.5 eV": 26, "2 eV": 20, "3 eV": 19, "5 eV": 14}, "plasmonic_quality_−ε1/ε2_at_633_nm": 0.03, "colour_CIELAB": {"L*": 78, "a*": 1, "b*": 1, "C*": 2}, "sunlight_absorbed_by_an_opaque_piece_percent": 38, "daylight_through_a_10_nm_film_percent": 22, "width_of_hyperbolic_range_eV": 0.0, "absorption_of_a_small_sphere_in_water_um2_per_um3": {"400 to 700 nm": 12, "700 to 1350 nm": 4.9}, "mean_interband_ε2_from_800_to_2500_nm": 39}, "ground_state": {"method": "r²SCAN", "program": "dft", "energy_above_hull_meV_per_atom": 19, "magnetic_order": "ferromagnetic", "kind_of_order_is_decided_in_this_method": false}, "notes_on_the_results": {"notes": ["The free electrons' plasma energy is 5.66 eV (6.2 across c and 4.4 along c). The plasmon is given for light polarised across c, where the crystal conducts best. That polarisation's ε₁ first rises through zero at 2.19 eV, but with an ε₂ of 20 that is too damped to count as a plasmon. The lowest zero that is sharp, or has little loss, is the plasmon at 22.58 eV.", "Up to 8 eV, the mean ε₂ of the transitions between bands has a local peak of 16 at 5.3 eV. For light polarised across c, the ε₂ of the transitions between bands is already over 1 at 0.3 eV, the lowest energy that is looked at, so no onset is given. A clear window, in which it stays under 1 just above the plasmon, is looked for only where the plasmon lies under 5 eV.", "At 633 nm, by axis, ε is −2.2 + 20i across c and 2.6 + 22i along c. Depending on the polarisation, it reflects 56% across c and 53% along c, a contrast of 3 points.", "The absorption of a small sphere of it in water has no strong, clear peak between 0.5 and 5 eV, but rises to 34 μm² per μm³ by 5 eV. The sphere's plasmon needs ε₁ near −3.5 and a small ε₂.", "From 1.67 eV to 2.19 eV, ε₁ is negative for one polarisation and positive for another, and that is the widest of several such stretches. But to count as hyperbolic it has to be larger in size than ε₂ in both, and no such range is 0.05 eV wide. Within that stretch it comes nearest at 1.95 eV, where ε is −2.4 + 20i across c and 2.5 + 22i along c.", "The remaining notes are on the crystal's structure and ground state.", "The magnetic order is undecided, since the lowest states are too close to rank with confidence."]}, "run_times": {"this_property": ["r²SCAN single point with independent-particle optics (8 atoms, 1,024 k-points, 137 bands, k·p interpolation between the k-points, spin-polarised): 97 s on 16 vCPUs (Intel Xeon)."]}}